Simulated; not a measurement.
{"material": "amorphous Sb₃₈Ge₂₉Se₃₃", "family": "infrared chalcogenide glasses", "design": {"base": "Se", "second": "Ge", "second_percent": 29, "third": "Sb", "third_percent": 38, "fourth": null, "fourth_percent": 0}, "nominal_atomic_percent": {"Ge": 29.0, "Sb": 38.0, "Se": 33.0}, "method": "One cell of this glass, which learned potentials quenched from the melt and DFT then relaxed. One cell's values scatter about the glass's. The melts were cooled under a load, which was chosen to bring six trial glasses near their measured densities. So fast a quench leaves more disorder than a real glass has, and the composition may really crystallise or unmix. VASP then calculated the cells in r²SCAN+rVV10 at one k-point, without spin. A learned potential proposes how the ions follow a strain or a field, and directions in which it slides are pinned. That can leave one cell's modulus a fifth too high. The moduli are Voigt's averages, an upper bound. Neighbours are counted within 0.4 Å of the sum of their covalent radii but not across four-membered rings, and their means are over the atoms. The mean bond length averages each kind of bond's median. The formation energy is from the elements' crystals and molecules, with no correction. The electrons' responses are plain r²SCAN's. The spectrum is of independent electrons on a finer mesh, with the empty bands raised by HSE06's shift. Tauc's line is fitted where α is 100,000 to 400,000 per cm. The index is at 1550 nm, from that spectrum alone. The index leaves out the defects' absorption, below the Tauc gap or under 0.25 eV in r²SCAN. A nearly gapless cell's index can be a fifth from the others'.", "check_against_measurements": {"summary": "Against measurements on chalcogenide films and glasses, this method's mean error, and its root-mean-square error in a change, were: density 3% low and 4% (32 cases, and 1 with no value); Young's modulus 14% low and 20% (32 cases); index 7% high and 11% (18 cases); dielectric constant κ 4% high and 24% (8 cases, and 2 with no value); Tauc gap 22% low and 29% (27 cases). Over amorphous materials of all sorts, they were 1% high and 2% for 50 bond lengths, and 1% high and 13% for 53 coordination numbers. Between like materials the Tauc gap did no better than predicting no change. There were too few cases to judge dielectric constant κ. No formation energy or thermal conductivity was compared.", "properties": {"density": {"bar": "met", "least_change_taken_as_resolved": "10%"}, "Young's modulus": {"bar": "missed, with an error in a change of 20%, against a bar of 13% and 44% for predicting no change", "least_change_taken_as_resolved": "22%"}, "refractive index": {"bar": "missed, with an error in a change of 11%, against a bar of 3.5% and 22% for predicting no change", "least_change_taken_as_resolved": "13%"}, "mean bond length": {"bar": "missed, with an error in a change of 2.7% among films, against a bar of 2% and 22% for predicting no change", "least_change_taken_as_resolved": "4%"}, "mean coordination number": {"bar": "missed, with an error in a change of 13% (15% among films), against a bar of 10% and 69% for predicting no change", "least_change_taken_as_resolved": "17%"}}, "failed": {"Tauc gap, between like materials": "an error in a change of 29%, against a bar of 9% and 24% for predicting no change"}}, "atoms_in_the_cell": {"Ge": 29, "Sb": 38, "Se": 33}, "density_g_per_cm3": 5.308, "youngs_modulus_gpa": 28.386, "mean_coordination": 3.04, "mean_bond_length_angstrom": 2.632, "formation_energy_ev_per_atom": -0.012, "refractive_index": 4.533, "tauc_gap_ev": 0.612, "bulk_modulus_gpa": 20.616, "shear_modulus_gpa": 11.171, "hse06_gap_between_levels_at_gamma_ev": 0.598, "failures": ["It gave no response to a field. The electrons didn't reach self-consistency."], "structure_from_the_learned_potential": {"cubic_cell_side_angstrom": 14.181, "positions_angstrom": {"Ge": [[2.832, 10.432, 8.94], [5.932, 2.688, 10.293], [1.893, 9.499, 1.303], [7.429, 7.538, 5.028], [10.809, 1.325, 12.796], [7.878, 9.932, 4.77], [1.024, 7.834, 13.835], [5.735, 6.363, 6.438], [10.074, 12.12, 10.503], [0.352, 6.96, 9.827], [11.82, 4.16, 8.0], [7.567, 6.55, 2.763], [3.566, 2.415, 2.335], [13.158, 14.132, 9.841], [12.581, 2.06, 0.182], [2.252, 13.104, 2.319], [1.2, 13.107, 9.922], [7.922, 13.111, 9.722], [8.306, 12.975, 7.251], [0.914, 12.896, 6.358], [14.105, 3.294, 8.502], [10.348, 0.309, 2.44], [11.371, 8.986, 12.469], [7.203, 4.482, 7.161], [7.873, 9.674, 1.042], [10.619, 12.159, 6.951], [12.778, 5.283, 5.927], [2.496, 11.461, 12.463], [1.93, 8.69, 10.597]], "Sb": [[1.926, 5.046, 8.916], [9.686, 7.94, 1.923], [0.09, 8.334, 4.018], [9.634, 6.914, 6.425], [5.151, 13.841, 5.116], [5.542, 6.769, 0.964], [4.4, 13.197, 0.717], [8.89, 4.072, 14.035], [0.15, 11.566, 1.813], [3.195, 4.905, 11.57], [1.05, 1.949, 13.834], [1.472, 4.821, 0.135], [9.558, 3.184, 11.352], [9.533, 7.051, 13.395], [9.342, 11.638, 0.067], [12.328, 0.081, 7.263], [10.997, 5.532, 10.225], [3.437, 3.684, 6.709], [8.505, 1.17, 5.943], [10.618, 10.522, 4.717], [10.268, 1.857, 8.198], [4.946, 7.714, 8.582], [6.091, 10.331, 2.855], [7.344, 9.397, 8.728], [11.96, 13.207, 12.017], [6.474, 11.153, 6.623], [4.102, 13.892, 11.433], [6.937, 8.319, 13.172], [6.98, 0.62, 11.622], [8.764, 1.044, 0.341], [0.914, 2.2, 6.197], [6.516, 13.151, 2.64], [4.504, 12.697, 8.837], [0.698, 6.851, 6.48], [13.622, 5.53, 2.08], [9.237, 4.21, 5.467], [6.012, 5.305, 10.893], [6.033, 4.349, 13.67]], "Se": [[4.727, 2.186, 4.409], [10.772, 1.019, 4.653], [2.614, 8.474, 3.316], [6.472, 2.32, 7.974], [3.823, 10.34, 0.207], [11.474, 6.675, 4.438], [8.213, 5.748, 8.912], [3.409, 9.15, 7.019], [9.242, 10.286, 11.812], [2.301, 0.09, 7.98], [13.14, 7.871, 8.16], [12.58, 0.16, 1.66], [2.959, 12.537, 4.674], [3.769, 5.771, 5.209], [11.558, 10.368, 0.361], [13.349, 5.826, 11.531], [1.412, 1.297, 2.354], [4.672, 1.68, 0.411], [6.397, 11.271, 10.379], [13.945, 10.829, 4.614], [1.0, 12.921, 13.683], [3.488, 7.576, 11.998], [3.044, 4.696, 2.238], [0.518, 9.801, 12.193], [11.671, 3.974, 1.326], [12.967, 7.655, 0.692], [13.452, 3.434, 4.584], [3.582, 2.151, 10.444], [7.835, 4.246, 3.248], [13.82, 2.138, 10.582], [11.035, 10.711, 8.806], [9.629, 12.211, 2.928], [0.631, 11.195, 8.358]]}}, "structure_relaxed_by_dft": {"cubic_cell_side_angstrom": 14.296, "positions_angstrom": {"Ge": [[2.836, 10.528, 8.98], [6.007, 2.705, 10.387], [1.744, 9.527, 1.231], [7.419, 7.631, 4.961], [10.916, 1.421, 12.857], [8.081, 10.0, 4.754], [0.892, 7.858, 13.827], [5.766, 6.465, 6.412], [10.169, 12.194, 10.592], [0.271, 7.013, 9.895], [11.944, 4.234, 8.006], [7.571, 6.645, 2.711], [3.588, 2.365, 2.515], [13.316, 14.221, 9.912], [12.71, 2.09, 0.183], [2.341, 13.111, 2.427], [1.287, 13.241, 10.021], [8.037, 13.192, 9.789], [8.403, 13.058, 7.32], [0.92, 13.086, 6.38], [14.219, 3.355, 8.603], [10.413, 0.365, 2.473], [11.477, 8.964, 12.614], [7.225, 4.535, 7.085], [7.917, 9.812, 1.028], [10.732, 12.277, 7.024], [12.872, 5.274, 5.853], [2.576, 11.469, 12.636], [1.888, 8.781, 10.627]], "Sb": [[1.906, 5.113, 9.013], [9.72, 8.031, 1.96], [14.058, 8.606, 4.106], [9.632, 6.933, 6.373], [5.181, 13.871, 5.215], [5.543, 6.825, 0.913], [4.485, 13.283, 0.777], [8.938, 4.106, 14.19], [0.161, 11.708, 1.752], [3.343, 5.113, 11.674], [1.114, 1.87, 14.124], [1.556, 4.707, 0.194], [9.602, 3.333, 11.46], [9.53, 7.157, 13.546], [9.51, 11.697, 14.291], [12.486, 0.026, 7.322], [11.079, 5.632, 10.207], [3.412, 3.754, 6.823], [8.683, 1.22, 6.107], [10.858, 10.723, 4.712], [10.508, 1.878, 8.289], [5.019, 7.754, 8.636], [6.201, 10.507, 2.941], [7.394, 9.426, 8.874], [12.027, 13.375, 12.083], [6.646, 11.153, 6.645], [4.209, 13.966, 11.535], [6.912, 8.428, 13.281], [7.074, 0.597, 11.662], [8.849, 1.061, 0.282], [0.938, 2.217, 6.309], [6.56, 13.331, 2.738], [4.487, 12.79, 8.886], [0.57, 7.004, 6.462], [13.789, 5.536, 2.116], [9.305, 4.273, 5.335], [6.219, 5.312, 11.046], [6.032, 4.368, 13.789]], "Se": [[4.762, 2.148, 4.573], [10.908, 0.982, 4.717], [2.251, 8.444, 3.32], [6.503, 2.394, 8.048], [3.794, 10.385, 0.283], [11.502, 6.37, 4.199], [8.358, 5.938, 8.708], [3.48, 9.213, 7.092], [9.379, 10.315, 11.906], [2.374, 0.147, 8.106], [13.098, 7.865, 8.222], [12.667, 0.234, 1.725], [3.034, 12.5, 4.746], [3.701, 5.811, 5.291], [11.727, 10.428, 0.36], [13.406, 5.77, 11.569], [1.467, 1.178, 2.578], [4.624, 1.651, 0.547], [6.453, 11.368, 10.447], [13.918, 11.122, 4.826], [1.031, 12.968, 13.858], [3.59, 7.767, 11.975], [3.073, 4.653, 2.34], [0.525, 9.941, 12.228], [11.828, 4.036, 1.272], [13.059, 7.661, 0.789], [13.64, 3.378, 4.617], [3.663, 2.139, 10.718], [7.818, 4.316, 3.206], [13.892, 2.153, 10.65], [11.2, 10.835, 8.891], [9.73, 12.334, 2.896], [0.666, 11.38, 8.383]]}}, "run_times": ["melt and quench on a learned NEP in LAMMPS, and an anneal on PET-MAD-S 1.6, 6 runs (100 atoms): 700 to 1,375 s each on 4 vCPUs (AMD EPYC, Intel Xeon).", "r²SCAN+rVV10 relaxation in VASP, 6 runs (100 atoms): 312 to 4,293 s each on 16 vCPUs (AMD EPYC, Intel Xeon).", "r²SCAN response to a field in VASP, with no result, 3 runs: 163 to 4,804 s each on 16 vCPUs (AMD EPYC, Intel Xeon).", "r²SCAN+rVV10 elastic constants in VASP, 6 runs (100 atoms): 605 to 939 s each on 16 vCPUs (AMD EPYC, Intel Xeon).", "HSE06 levels in VASP, 4 runs (100 atoms): 120 to 176 s each on 16 vCPUs (Intel Xeon).", "r²SCAN optical spectrum in VASP, 4 runs (100 atoms): 333 to 541 s each on 16 vCPUs (AMD EPYC, Intel Xeon).", "r²SCAN response to a field in VASP (100 atoms): 1,903 s on 16 vCPUs (AMD EPYC).", "r²SCAN+rVV10 force constants in VASP (100 atoms): 486 s on 16 vCPUs (Intel Xeon)."]}